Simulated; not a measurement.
{"formula": "Rb2LiAmBr6", "space_group": "Fm-3m", "property": "relaxed structure and formation energy", "method": {"name": "r²SCAN+rVV10", "program": "dft", "known_error": "On compounds of Pa to Cm in our tests, with or without rVV10, it missed over 50 measured formation enthalpies by 0.07 to 0.08 eV per atom and 147 volumes by 2.2% on average."}, "notes": ["DFT took every step of the relaxation. No distortion of lower symmetry was looked for, except any that an order of spins or orbitals brings, so the crystal may be unstable against one.", "The values with spin–orbit coupling rest on a further run, with no atom moved and the spins started along c. All the others leave it out. With Pa to Cm we haven't tested the coupling's effect on the formation energy against measurement, and it can differ much between functionals and between programs.", "The hull is built from a list of measured and predicted phases of these elements, in the same method. Most of those were relaxed by a learned potential and then loosely by DFT, which in a few left the potential's cell as it was.", "In our tests the cohesive energies of Th to Cm missed by up to 1 eV per atom.", "The density takes Am's mass number as 243.", "Our list of phases has no other structure of this formula, so none was compared.", "Nearly all the compounds of Am from which the hull is built are copies of like elements' compounds, so a missing competing phase is likelier than usual.", "A partly filled 5f shell has several states in r²SCAN, and a calculation can end in one that is up to 0.1 eV per atom above the lowest, with another gap and another ranking of the magnetic orders. In our tests against measurement, r²SCAN bound trivalent americium too weakly, by about 0.8 eV for each Am atom, and tetravalent by 0.4. So it can make americium divalent where it really isn't.", "The moments on americium are the spins alone, without the orbital moment. In trivalent americium, the usual kind, the orbital moment cancels the spin, so americium may really have no moment.", "Americium has no stable isotope, so this crystal is radioactive.", "r²SCAN+rVV10 can choose the wrong magnetic order, or give one to a crystal that really has none."], "caution": "Some of these results are doubtful; see the notes after them.", "values": {"formation_energy_eV_per_atom": -1.889, "energy_above_hull_meV_per_atom": 44, "cohesive_energy_eV_per_atom": 3.37, "band_gap_eV": 0.4, "gap_is_direct": false, "least_direct_gap_eV": 0.47, "density_g_per_cm3": 4.52, "volume_Å3_per_atom": 33.06, "magnetic_order": "ferromagnetic", "kind_of_order_is_decided_in_this_method": false, "net_moment_μB_per_formula_unit": 6.0, "formation_energy_with_spin_orbit_eV_per_atom": -1.899, "band_gap_with_spin_orbit_eV": 0.34, "dimensions_of_bonding": 3, "is_polar": false, "nearest_neighbours_Å": {"Li–Br": 2.66, "Am–Br": 2.82, "Rb–Br": 3.88}, "neighbours": {"Rb": "12 Br at 3.88 Å [RbBr₁₂ cuboctahedron]", "Li": "6 Br at 2.66 Å [LiBr₆ octahedron]", "Am": "6 Br at 2.82 Å [AmBr₆ octahedron]", "Br": "1 Li at 2.66 Å, 1 Am at 2.82 Å and 4 Rb at 3.88 Å"}, "lowest_mixture_of_other_formulas": [{"formula": "Rb2AmBr5", "space_group": "Pnma", "share_of_atoms": 0.8, "formation_energy_eV_per_atom": -1.982, "structure_is_by_analogy": true}, {"formula": "LiBr", "space_group": "Fm-3m", "share_of_atoms": 0.2, "formation_energy_eV_per_atom": -1.736, "structure_is_from": "the Materials Project"}], "energy_above_that_mixture_meV_per_atom": 44}, "structure": {"cell": {"a": 10.977}, "sites": [["Rb", "8c", 0.25, 0.25, 0.25], ["Li", "4a", 0, 0, 0], ["Am", "4b", 0.5, 0.5, 0.5], ["Br", "24e", 0.2427, 0, 0]], "relaxed_in": "r²SCAN+rVV10", "before_relaxation": {"source": "a guess, made by putting other elements into another crystal's structure, with its cell estimated from like compounds, by learned potentials and a fit to DFT's volumes", "space_group": "Fm-3m", "cell": {"a": 11.025}, "sites": [["Rb", "8c", 0.25, 0.25, 0.25], ["Li", "4a", 0, 0, 0], ["Am", "4b", 0.5, 0.5, 0.5], ["Br", "24e", 0.2432, 0, 0]]}}, "notes_on_the_results": {"notes": ["Through its 6 Br, Li shares corners with 6 Am. Through its 6 Br, Am shares corners with 6 Li. That count leaves out Rb.", "The formation energy is relative to bcc Rb, bcc Li, double hcp Am (antiferromagnetic in r²SCAN+rVV10, unlike the real metal) and solid Br₂.", "The relaxed crystal is itself among the listed phases, one built by analogy with a form of Rb₂LiYBr₆.", "The magnetic order is undecided, since the lowest states are too close to rank with confidence.", "A distortion to a lower symmetry strains the crystal by up to 1.3% and shifts atoms by up to 0.03 Å, which is averaged out in the structure that is given.", "Both edges of the gap belong to the majority spin. The least direct gap within one spin lies at L. r²SCAN puts the filled 5f levels of americium too high and the empty ones too low, so the real gap may be much wider than r²SCAN's, as it was by 1.5 to 2 eV in our tests of three dioxides.", "Spin–orbit coupling changes the gap by at most a third, and on average narrows the direct gaps by under a third of the least one, so the bands are taken not to be inverted by it."]}, "run_times": {"relaxation_and_ground_state": ["r²SCAN+rVV10 single point, 10 runs (10 atoms, spin-polarised): from 21 s to 60 s (both of those: 4×4×4 k-mesh, light settings) on 4 vCPUs (Intel Xeon), summing to 6.1 min.", "r²SCAN+rVV10 single point, 6 runs (spin-polarised): from 14 s (10 atoms, 5×5×5 k-mesh) to 2.0 min (20 atoms, 64 k-points) on 16 vCPUs (Intel Xeon), summing to 3.8 min.", "r²SCAN+rVV10 relaxation, 5 runs (spin-polarised): from 40 s (10 atoms, 7×7×7 k-mesh, 2 steps) to 3.0 min (20 atoms, 64 k-points, 7 steps) on 16 vCPUs (Intel Xeon), summing to 6.9 min.", "r²SCAN+rVV10 single point with band energies, 3 runs (10 atoms, 5×5×5 k-mesh, spin-polarised): from 19 s (bands at 7 k-points) to 36 s (bands at 27 k-points) on 16 vCPUs (Intel Xeon), summing to 80 s.", "r²SCAN+rVV10 single point with band energies (10 atoms, 50 k-points, bands at 11 k-points, spin-polarised): 73 s on 4 vCPUs (Intel Xeon).", "r²SCAN+rVV10+SOC single point with band energies, 2 runs (10 atoms, 50 k-points): 2.2 min (bands at 11 k-points) and 4.0 min (with a search for the band edges over many further k-points) on 16 vCPUs (Intel Xeon).", "Together these used 5.4 vCPU-hours."]}}